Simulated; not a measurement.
{"formula": "NaPbInCl6", "space_group": "P-31c", "property": "refractive index and optical absorption", "method": {"name": "r²SCAN+rVV10 by independent particles, moved to HSE06's gap, without excitons, local fields, phonons or spin–orbit coupling", "program": "dft", "known_error": "In our tests on 54 crystals with direct gaps over 1.2 eV, it missed the refractive index measured below the gap by 3% on average, while Abbe numbers were about a quarter too high, and absorption near the edge was often only half the measured."}, "notes": ["If p, d or f levels of Pb form a band edge, spin–orbit coupling mixes them, which can brighten a weak or forbidden transition, though not one that parity forbids.", "The onsets share the error of HSE06's gap. In our tests on ten halides of Tl or Pb, HSE06 without spin–orbit coupling missed the measured gap by 0.3 eV on average, either way.", "In our tests on five halides of Tl or Pb, HSE06's gap with the coupling was 0.4 to 1.0 eV narrower than the measured one.", "The remaining notes are on the crystal's structure and ground state.", "Without spin–orbit coupling, the gap in r²SCAN+rVV10 of a halide of Tl or Pb is typically about 10% too narrow.", "With spin–orbit coupling a gap in r²SCAN+rVV10 is usually too narrow, so it needn't be nearer the real one than the gap without."], "caution": "Some of these results are doubtful; see the notes after them.", "values": {"refractive_index_at_long_wavelengths": 1.88, "electronic_permittivity": 3.53, "refractive_index_at_589_nm": 1.93, "refractive_index_at_589_nm_by_polarisation": {"across c": 1.94, "along c": 1.92}, "birefringence_at_long_wavelengths": 0.014, "birefringence_at_589_nm": 0.015, "abbe_number": 23, "onset_of_direct_absorption_at_1_per_μm_eV": 4.26, "onset_above_band_gap_eV": 0.2, "onset_of_direct_absorption_at_10_per_μm_eV": 4.32, "direct_absorption_at_589_nm_per_μm": 0, "efficiency_of_an_ideal_solar_cell_0.5_μm_thick_by_direct_absorption_percent": 0.0}, "structure": {"cell": {"a": 6.798, "c": 12.127}, "sites": [["Na", "2c", "1/3", "2/3", 0.25], ["Pb", "2b", 0, 0, 0], ["In", "2d", "2/3", "1/3", 0.25], ["Cl", "12i", 0.0232, 0.3678, 0.6302]], "relaxed_in": "r²SCAN+rVV10", "starting_structure": "a calculated one from the Alexandria database"}, "ground_state": {"method": "r²SCAN+rVV10", "program": "dft", "energy_above_hull_meV_per_atom": 27, "magnetic_order": "none"}, "notes_on_the_results": {"notes": ["Every transition is moved up by 0.61 eV, which makes the least direct gap 4.26 eV, as in HSE06. The band gap in HSE06 is 4.06 eV, and without phonons nothing is absorbed between the two.", "The transition across r²SCAN+rVV10's least direct gap, at M, is weak: its Kane energy 2|p|²/m is 0.84 eV, as a mean over polarisations (1.3 across c and 0.00 along c). The first transition at that point whose mean Kane energy is 1 eV or more lies 1.50 eV higher. But absorption is strong just above that gap, so the transition across the least direct gap doesn't describe the edge.", "The polarisations' onsets lie close together: their spread, from where one reaches 1 per μm to where all do, is 0.03 eV.", "Up to 11 eV, the mean ε₂, smoothed by 0.1 eV, has peaks of 1.6 at 4.5 eV, 5.1 at 5.9 eV, 5.9 at 6.9 eV and 4.2 at 10.3 eV.", "Spin–orbit coupling, which is left out, narrows the least direct gap by 0.47 eV, and may move the onsets by as much."]}, "run_times": {"this_property": ["HSE06 single point with band energies (18 atoms, 12 k-points, bands at 4 k-points): 32 s on 16 vCPUs (Intel Xeon).", "r²SCAN+rVV10 single point with independent-particle optics (18 atoms, 48 k-points, 165 bands, k·p interpolation between the k-points): 65 s on 4 vCPUs (Intel Xeon).", "r²SCAN+rVV10 single point with independent-particle optics (18 atoms, 48 k-points, 1 k-point for the optics, 43 empty bands): 34 s on 4 vCPUs (Intel Xeon).", "Together these used 15 vCPU-minutes."]}}